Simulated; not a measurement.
{"property": "binding of a point defect to a dislocation", "host": "SiC", "host_structure": "zinc-blende", "dislocation": "Lomer edge dislocation", "burgers_vector": "1/2⟨110⟩, 3.08 Å long", "line": "⟨110⟩", "glide_plane": "{001}", "core": "C core", "form": "5/7 ring (rings as seen along the line)", "defect": "Al in place of Si", "series": ["Substitutes for Si, and its vacancy, at the Lomer edge dislocation (C core) in 3C-SiC, by defect", "Al in place of Si at the dislocations of 3C-SiC, by dislocation"], "definition": "The defect's energy in the perfect crystal less that at its best place found at the core, each over the same cell without it, so that a positive value means attraction. The defect is defined by the atoms added and removed, and may take any shape. The main value has the Fermi level at the middle of each method's own gap, and on each side the charge that HSE06 makes stable there, among those found. The cores' own bands keep their filling.", "cell": "A periodic cell of 560 atoms, 12.3 Å long along the line, has two straight dislocations of opposite sign. Each lies 15 Å from the nearest other, and the cell was strained to cancel its mean stress, except along the line. The two cores are chemically unlike. One dislocation takes the defect.", "method": "Plane-wave PAW DFT in our DFT code, at 0 K, with no vibrations or spin–orbit coupling. Every run has a cutoff of 330 eV (the middle of its fade, and below the program's default for many elements) and Gaussian smearing of 0.01 eV. r²SCAN relaxed the structures, at its own lattice. The values in HSE06 and a dielectric-dependent r²SCAN hybrid (15.3% exact exchange, which is 1/ε∞ in r²SCAN) are single points on those. Each supercell's energy follows our DFT code's search for lower electronic states, magnetic ones included. The reference is a perfect supercell of 576 atoms with the same length along the line. Forces are under 0.02 eV/Å, at the k-point (¼, ¼, ¼). Charged cells have Kumagai and Oba's correction, with r²SCAN's static permittivity (a mean of 9.8), and the two cells are aligned by the potential at the atoms farthest from the cores. A charge counts only where our own test finds its carriers bound to the defect, and not spread through the cell or along a core. A carrier that only a hybrid's own relaxation would trap is missed.", "search": "At the core the learned potential PET-MAD made 55 relaxations, from unlike sites and from random leaps. At each charge of the main search another learned potential relaxed 33 starts. DFT relaxed 16 structures: the lowest of those and some sites picked for their strain or bonding, and at other charges its own lowest and some with a bond opened. The perfect crystal was searched likewise, with 3 in DFT.", "known_errors": "This kind of calculation missed its small check against measurements. In Si, r²SCAN binds neutral O 44% and neutral B 90% more strongly than measured, and neutral Au 53% more weakly, though measurements average over sites. A weaker check of sites, mostly against images of nitride alloys, passed with 9 of 10: in eight cases in GaN, AlN and diamond (four from one experiment) r²SCAN puts the solute on the observed side of the core, as its size alone would, and in GaN it picks the dislocation that gathers more Al, but not the one that gathers more Mg. Binding energies in other hosts, and the charge levels, are unchecked. In 15 repeats, a cell with 1.8 times the atoms changed r²SCAN's binding by 0.025 eV (3%) on average, and by up to 0.08 eV (20%) for a charged dopant in GaAs. In 5, a longer line changed it by 0.016 eV (1%) on average. In 29 random cases, two searches from different seeds, one twice as wide and neither with exchanges of atoms, gave main values within 0.05 eV in 25. For a vacancy and an interstitial in SiC they differed by 0.6 and 0.7 eV (19 and 66%). In 6 cases the energy at some charge differed by over 0.1 eV, so the other charges and the levels are less sure. On 67 bindings in 14 semiconductors, r²SCAN in VASP differed by 0.024 eV (2%) on average, and at most by 0.18 eV (43%), for Cu in InP. That leaves out five in which VASP ended in another spin state, and those in which it gave no value. In 58 tests of r²SCAN, PBEsol and RPBE on small cells, these settings gave forces within 0.5% of those at 600 eV with the default cores.", "doubts": ["Some of these results are doubtful; see the notes after them."], "charge": {"at_the_core": -1, "in_the_perfect_crystal": -1}, "binding_energy_eV": {"r²SCAN": 1.22, "HSE06": 1.22, "dielectric-dependent r²SCAN hybrid": 1.26}, "by_charge": {"+3": {"r²SCAN at the core": "leaves holes in a band", "r²SCAN in the perfect crystal": "not calculated"}, "+1": {"r²SCAN at the core": "4 C at 1.87–2.07 Å, 0.0 μB, but not stable while the clean core is neutral, so the core itself may hold these carriers", "r²SCAN in the perfect crystal": "leaves holes in a band"}, "0": {"r²SCAN at the core": "4 C at 1.88–2.04 Å, 1.0 μB, but not stable while the clean core is neutral, so the core itself may hold these carriers", "r²SCAN in the perfect crystal": "leaves holes in a band"}, "−1": {"r²SCAN at the core": "4 C at 2.03–2.16 Å, 0.0 μB", "r²SCAN in the perfect crystal": "4 C at 1.97–1.98 Å, 0.0 μB", "binding_eV": {"r²SCAN": 1.22, "HSE06": 1.22}}}, "charge_levels": {"about": "Transitions between the charges that count, in eV above the perfect crystal's valence edge, so with no shallow, hydrogen-like ones. HSE06 has only the charges that r²SCAN makes stable in or near its gap, at the core or in the crystal. The core's are given only within the window in which the clean core stays neutral, as judged by the clean array's bands and by opening a bond to trap two carriers.", "r²SCAN": {"crystal's_gap": 1.72, "in_the_perfect_crystal": "none found", "window": [0.34, 1.66], "at_the_core": "none found", "binding_eV_with_the_Fermi_level_at_the_window's_ends": [1.22, 1.22]}, "HSE06": {"crystal's_gap": 2.23, "in_the_perfect_crystal": "none found", "window": [0.34, 2.18], "at_the_core": "none found", "binding_eV_with_the_Fermi_level_at_the_window's_ends": [1.22, 1.22]}}, "by_place": {"about": "r²SCAN's binding at each unlike place that it relaxed, with the charge −1 there and in the perfect crystal. ", "columns": ["x from the core's middle (Å)", "y", "the clean site's volume (% over the crystal's)", "nearest atoms", "binding (eV)"], "rows": [[0.0, -3.1, 19.8, "4 C at 2.03–2.16 Å", 1.22], [2.0, -1.0, 8.5, "4 C at 1.94–2.17 Å"], [5.2, -1.1, 3.1, "4 C at 1.94–2.10 Å", 0.32], [7.6, 5.5, 0.0, "4 C at 1.95–2.00 Å", 0.0, "between the dislocations"], [1.3, 1.4, -6.4, "4 C at 1.89–1.99 Å"], [0.0, 3.7, -10.2, "4 C at 1.90 Å", -0.81]]}, "structures_in_r²SCAN": {"about": "Of the main states. Atoms are given in Å from the guest, with z along the line, and at the core y normal to {001}. The crystal's nearest neighbours are 1.89 Å apart. A Löwdin charge depends on its basis, and suits only a comparison of the two places.", "clean_core": {"period_ang": 3.08, "in_6.16_ang_of_line": {"rings_of_3_4_5_or_7_atoms": {"5": 4, "7": 4}, "atoms_without_their_four_usual_neighbours": {"C bonded to 1 C and 3 Si": 4}}, "shortest_and_longest_bonds_ang": {"Si–C": [1.79, 2.07], "C–C": [1.64, 1.64]}, "least_and_greatest_bond_angle_deg": [92, 129]}, "at_the_core": {"ang_from_the_core's_middle": 3.1, "side": "away from the extra half-plane (stretched)", "clean_site's_Voronoi_volume_percent_over_the_crystal's": 19.8, "clean_site's_neighbours": {"C": 4}, "electron's_potential_energy_at_the_clean_site_over_the_far_atoms'_eV": -0.91, "nearest_atoms": "4 C at 2.03–2.16 Å", "ang_off_its_site": 0.03, "host_atoms_that_moved_over_0.3_bonds": 0, "Lowdin_charge_e": 0.79, "moment_added_to_the_cell_muB": 0.0, "charge_correction_eV": 0.09, "atoms": ["Al 0.00 0.00 0.00", "C 0.00 -1.25 -1.60", "C 0.00 -1.25 1.60", "C 1.87 1.07 0.00", "C -1.87 1.07 0.00", "Si 0.00 -0.07 -3.07", "Si 0.00 -0.06 3.07", "Si 1.56 -2.37 -1.55", "Si -1.56 -2.37 -1.55", "Si -1.56 -2.37 1.55", "Si 1.56 -2.38 1.55", "Si 3.30 -0.15 0.00", "Si -3.30 -0.15 0.00", "Si -2.02 2.14 1.53", "Si 2.02 2.14 1.53", "Si -2.02 2.14 -1.53", "Si 2.02 2.14 -1.53"]}, "in_the_perfect_crystal": {"nearest_atoms": "4 C at 1.97–1.98 Å", "ang_off_its_site": 0.0, "host_atoms_that_moved_over_0.3_bonds": 0, "Lowdin_charge_e": 0.82, "moment_added_to_the_cell_muB": 0.0, "charge_correction_eV": 0.1, "atoms": ["Al 0.00 0.00 0.00", "C 0.93 -0.66 1.61", "C 0.93 -0.66 -1.61", "C 0.00 1.98 0.00", "C -1.86 -0.66 0.00", "Si 0.01 -0.01 3.08", "Si 0.01 -0.01 -3.08", "Si -1.79 -2.50 0.00", "Si 1.76 2.52 0.00", "Si -0.88 2.52 1.53", "Si -2.67 -0.01 1.53", "Si 0.90 -2.50 -1.55", "Si 2.66 -0.01 -1.55", "Si -2.67 -0.01 -1.53", "Si 0.90 -2.50 1.55", "Si -0.88 2.52 -1.53", "Si 2.66 -0.01 1.55"]}}, "notes_on_the_results": {"doubts": ["So whatever happens over about 5 Å from a core may owe more to the cell than to a lone dislocation."]}, "run_times": ["r²SCAN relaxation of the host alone in the dipole's cell, with a search for lower electronic states, in our DFT code (560 atoms): 261 s on 16 vCPUs (AMD EPYC).", "a search of a defect's sites and shapes, with the learned potential PET-MAD, 2 runs (560 to 576 atoms): 152 to 168 s each on 16 vCPUs (AMD EPYC, Intel Xeon).", "r²SCAN relaxation of the defect in the dipole's cell, with a search for lower electronic states, in our DFT code, 13 runs (560 atoms): 240 to 927 s each on 16 vCPUs (AMD EPYC).", "relaxations with a learned potential, and not DFT, 7 runs (560 to 576 atoms): 5 to 9 s each on one shared H100.", "r²SCAN relaxation of the defect in the dipole's cell, with a search for lower electronic states, in our DFT code, 3 runs (560 atoms): 25 to 137 s each on one H100.", "HSE06 single point of the defect in the dipole's cell, with a search for lower electronic states, in our DFT code, 2 runs (560 atoms): 28 to 34 s each on one H200.", "HSE06 single point of the host alone in the dipole's cell, with a search for lower electronic states, in our DFT code (560 atoms): 32 s on one H100.", "r²SCAN relaxation of carriers that the clean core traps, in the dipole's cell, with a search for lower electronic states, in our DFT code, 2 runs (560 atoms): 290 to 336 s each on 16 vCPUs (AMD EPYC).", "dielectric-dependent r²SCAN hybrid single point of the defect in the dipole's cell, with a search for lower electronic states, in our DFT code (560 atoms): 39 s on one H200.", "dielectric-dependent r²SCAN hybrid single point of the host alone in the dipole's cell, with a search for lower electronic states, in our DFT code (560 atoms): 39 s on one H200.", "r²SCAN relaxation of the host alone in the perfect supercell, with a search for lower electronic states, in our DFT code (576 atoms): 245 s on 16 vCPUs (AMD EPYC).", "r²SCAN relaxation of the defect in the perfect supercell, with a search for lower electronic states, in our DFT code, 3 runs (576 atoms): 292 to 1,151 s each on 16 vCPUs (AMD EPYC).", "HSE06 single point of the defect in the perfect supercell, with a search for lower electronic states, in our DFT code (576 atoms): 38 s on one H200.", "HSE06 single point of the host alone in the perfect supercell, with a search for lower electronic states, in our DFT code (576 atoms): 29 s on one H200.", "dielectric-dependent r²SCAN hybrid single point of the defect in the perfect supercell, with a search for lower electronic states, in our DFT code (576 atoms): 40 s on one H100.", "dielectric-dependent r²SCAN hybrid single point of the host alone in the perfect supercell, with a search for lower electronic states, in our DFT code (576 atoms): 36 s on one H200."]}